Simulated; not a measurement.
{"formula": "Sc2MgCo2", "space_group": "Immm", "property": "magnetic moments under pressure", "method": {"name": "r²SCAN, from cells of slightly less and more volume with the shape and atoms relaxed, at 0 K", "program": "dft", "known_error": "In our tests of r²SCAN on three strongly magnetic metals, the net moment's fall with pressure was within 12% of the measured one in two of them, but three times too small in YFe₂, and in 29 crystals whose d ln m/d ln V was 1 or more, another meta-GGA found no magnetic order in half, and typically differed by a factor of two in the rest."}, "notes": ["The remaining notes are on the crystal's structure and ground state.", "r²SCAN puts the magnetic metals Cr, Fe and Co too low in energy beside many of their compounds, so one that has been made can seem unstable, most of all where that element is among its competing phases.", "r²SCAN can give a metal moments that are too large, or that the real one lacks, and can choose the wrong order."], "caution": "The crystal's structure or ground state is in some doubt; see the notes after the results.", "values": {"log_moment_slope_with_log_volume": 3.06, "hydrostatic_bulk_modulus_GPa": 82.4}, "structure": {"cell": {"a": 4.152, "b": 5.416, "c": 7.553}, "sites": [["Sc", "4i", 0, 0, 0.2925], ["Mg", "2b", 0, 0.5, 0.5], ["Co", "4g", 0, 0.2979, 0]], "relaxed_in": "r²SCAN", "starting_structure": "a calculated one from the Alexandria database"}, "ground_state": {"method": "r²SCAN", "program": "dft", "energy_above_hull_meV_per_atom": 137, "magnetic_order": "antiferromagnetic"}, "notes_on_the_results": {"notes": ["With 2% less and more volume (steps of 0.02 in ln V), and the shape and atoms relaxed, in the same magnetic order, the pressure changes by +1.73 and −1.57 GPa, which is a bulk modulus of 82.4 GPa. Each 1% of volume changes a by 0.21%, b by 0.34% and c by 0.45%.", "The integral of the spin density's size, which is 0.63 μB per atom, changes by −6.09% when squeezed and by +6.14% when stretched, so d ln m/d ln V is 3.06.", "The remaining notes are on the crystal's structure and ground state.", "In its magnetic order, a distortion strains the crystal by up to 0.2%, which is averaged out in the structure that is given."]}, "run_times": {"this_property": ["r²SCAN relaxation in a fixed cell, 7 runs (10 atoms, 600 k-points, spin-polarised): from 68 s (2 steps) to 2.7 min (4 steps) on 16 vCPUs (Intel Xeon), summing to 13 min."]}}